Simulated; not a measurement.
{"formula": "Ca5MgTe6", "space_group": "C2/m", "property": "band gap", "method": {"name": "HSE06, without phonons or spin–orbit coupling, but for the values that name the coupling", "program": "dft", "known_error": "In our tests on 150 semiconductors to which it gave 1 to 4 eV, HSE06 missed the measured gap by 0.3 eV on average, and was up to about 1 eV too narrow in ionic ones."}, "notes": ["The change that spin–orbit coupling makes to the gap is from HSE06 made self-consistent with it.", "In our tests on 16 gaps under 4 eV, HSE06 with the coupling was 0.2 eV narrower than measured on average, and it can be 1 eV narrower in an ionic crystal.", "Coordinates of k are in the reciprocal axes of the conventional cell."], "values": {"band_gap_eV": 2.37, "gap_type": "indirect", "valence_top_at": "Γ", "conduction_bottom_at": "zone-boundary point k = (0.5, 0.5, −0.5)", "least_direct_gap_eV": 2.93, "least_direct_gap_at": "Γ", "band_gap_with_spin_orbit_eV": 2.07, "least_direct_gap_with_spin_orbit_eV": 2.62}, "structure": {"cell": {"a": 7.693, "b": 13.328, "c": 7.691, "beta": 109.49}, "sites": [["Ca", "2a", 0, 0, 0], ["Ca", "4g", 0, 0.3307, 0], ["Ca", "4h", 0, 0.166, 0.5], ["Mg", "2d", 0, 0.5, 0.5], ["Te", "4i", 0.2592, 0, 0.7438], ["Te", "8j", 0.2425, 0.3384, 0.7435]], "relaxed_in": "r²SCAN+rVV10", "starting_structure": "a calculated one from the Alexandria database"}, "ground_state": {"method": "r²SCAN+rVV10", "program": "dft", "energy_above_hull_meV_per_atom": 21, "band_gap_eV": 1.97, "band_gap_with_spin_orbit_eV": 1.7, "magnetic_order": "none"}, "run_times": {"this_property": ["HSE06 single point with band energies, 3 runs (12 atoms): from 18 s (12 k-points, bands at 1 k-point) to 32 s (3×3×3 k-mesh, bands at 1 k-point) on 16 vCPUs (AMD EPYC), summing to 77 s.", "HSE06+SOC single point with band energies (12 atoms, 12 k-points, bands at 1 k-point): 94 s on 32 vCPUs (AMD EPYC).", "Together these used 71 vCPU-minutes."]}}